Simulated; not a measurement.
{"formula": "Ag2CuGaF6", "space_group": "P2_1/c", "property": "band gap", "method": {"name": "HSE06, without phonons or spin–orbit coupling", "program": "dft", "known_error": "In our tests on 80 compounds of Cu or Ag, HSE06 missed the measured gap by 0.35 eV on average, and was usually too narrow."}, "notes": ["Coordinates of k are in the reciprocal axes of the conventional cell.", "The remaining notes are on the crystal's structure and ground state.", "Without a U, r²SCAN can turn an insulating oxide or halide with moments into a metal.", "r²SCAN can give a metal moments that are too large, or that the real one lacks, and can choose the wrong order."], "caution": "Some of these results are doubtful; see the notes after them.", "values": {"band_gap_eV": 0.74, "gap_type": "direct", "valence_top_at": "Γ", "conduction_bottom_at": "Γ", "least_direct_gap_eV": 0.74}, "structure": {"cell": {"a": 5.593, "b": 5.463, "c": 10.046, "beta": 124.26}, "sites": [["Ag", "4e", 0.2573, 0.0392, 0.7474], ["Cu", "2a", 0, 0, 0], ["Ga", "2d", 0.5, 0, 0.5], ["F", "4e", 0.197, -0.0019, 0.2784], ["F", "4e", 0.2741, 0.6953, 0.0478], ["F", "4e", 0.343, 0.2126, 0.0313]], "relaxed_in": "r²SCAN", "starting_structure": "a calculated one from the Alexandria database"}, "ground_state": {"method": "r²SCAN", "program": "dft", "energy_above_hull_meV_per_atom": 111, "band_gap_eV": 0.0, "magnetic_order": "ferromagnetic"}, "notes_on_the_results": {"notes": ["HSE06 loses the moments that r²SCAN has, so its result is for a state without any.", "The valence bands are as high at the zone-boundary point k = (0, 0, 0.5), to within 0.01 eV.", "The structure was relaxed as a metal's, since r²SCAN leaves it no gap."]}, "run_times": {"this_property": ["HSE06 single point with band energies, 2 runs (20 atoms, 75 k-points, spin-polarised): 99 s (bands at 10 k-points) and 1.8 min (bands at 7 k-points) on 16 vCPUs (AMD EPYC).", "PBEsol+U single point (20 atoms, 12 k-points, spin-polarised): 12 s on 4 vCPUs (AMD EPYC).", "HSE06 single point (20 atoms, 75 k-points, spin-polarised): 79 s on 16 vCPUs (AMD EPYC).", "Together these used 76 vCPU-minutes."]}}